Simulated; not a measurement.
{"material": "amorphous Nb₄₇Ti₄₇Si₆ oxide", "nominal_atomic_percent": {"Nb": 14.53, "O": 69.09, "Si": 1.85, "Ti": 14.53}, "how_its_cells_were_made": "The learned potential PET-MAD-S 1.6 cooled 6 melts of about 97 atoms (starting temperature 3100 to 4000 K) at 69 to 87 K/ps, with its pressure corrected to DFT's, to 45% of their starting temperature, and then to 300 K in a few ps. VASP, in r²SCAN+rVV10 without spin, then relaxed each glass's atoms and volume at 0 K. Springs kept the hot anions from pairing. So fast a quench leaves more disorder than a real glass has, and the composition may really crystallise or unmix.", "cell": "Number 2 of 6. One cell's values scatter about the glass's.", "atoms_in_the_cell": {"Nb": 14, "O": 67, "Si": 2, "Ti": 14}, "structure": {"method": "A learned potential's quench, last relaxed in r²SCAN+rVV10 by our DFT code.", "cubic_cell_side_angstrom": 10.771, "positions_angstrom": {"Nb": [[8.46, 6.84, 6.66], [6.52, 5.57, 0.95], [4.43, 8.41, 7.29], [9.33, 5.97, 9.56], [3.07, 0.01, 3.22], [9.65, 3.75, 4.89], [9.63, 0.76, 0.08], [3.21, 9.53, 10.53], [3.54, 3.22, 1.85], [7.88, 2.73, 8.16], [7.48, 10.39, 6.54], [10.22, 9.13, 8.0], [1.99, 3.36, 7.17], [0.15, 0.19, 5.28]], "O": [[1.92, 0.0, 4.74], [5.63, 5.21, 10.04], [5.74, 10.12, 2.23], [2.14, 5.64, 10.4], [10.56, 4.02, 3.3], [3.09, 3.01, 10.69], [10.07, 10.44, 9.35], [5.95, 3.4, 8.04], [8.04, 6.37, 0.16], [7.53, 6.73, 8.39], [2.36, 8.05, 0.58], [0.7, 4.11, 5.96], [4.47, 0.26, 4.47], [0.14, 7.34, 2.0], [9.54, 5.61, 5.23], [8.1, 3.29, 3.86], [7.79, 0.24, 0.25], [1.59, 3.98, 1.62], [10.37, 7.71, 6.48], [8.4, 8.79, 7.51], [10.25, 7.69, 9.29], [4.35, 1.54, 2.32], [7.63, 3.99, 1.27], [0.97, 9.89, 7.06], [7.72, 7.62, 5.11], [5.71, 7.35, 1.16], [3.79, 10.21, 7.41], [6.96, 5.92, 2.97], [2.95, 8.87, 3.32], [3.36, 8.06, 8.98], [8.96, 2.02, 9.45], [5.48, 2.92, 4.55], [4.93, 4.33, 1.66], [8.18, 8.56, 2.34], [10.3, 10.17, 1.24], [10.43, 1.8, 4.51], [2.96, 6.3, 2.49], [3.11, 3.69, 3.65], [8.83, 2.97, 6.6], [3.55, 3.65, 6.16], [5.56, 1.95, 10.41], [4.82, 6.49, 7.8], [1.67, 6.6, 4.78], [0.94, 3.44, 8.73], [6.81, 1.69, 2.24], [9.44, 10.73, 6.59], [7.98, 4.42, 9.0], [2.91, 10.48, 1.29], [5.34, 7.81, 3.93], [1.8, 6.0, 7.52], [3.5, 7.95, 5.87], [7.15, 0.36, 4.87], [9.75, 5.65, 7.71], [2.02, 10.56, 9.49], [10.29, 9.69, 4.06], [1.79, 1.52, 2.7], [1.34, 1.63, 6.71], [7.01, 0.91, 7.72], [3.47, 4.36, 8.54], [10.46, 4.94, 10.58], [0.38, 2.13, 0.34], [3.34, 1.9, 8.23], [6.1, 9.07, 6.74], [9.32, 2.0, 1.87], [4.63, 5.54, 4.7], [7.0, 5.49, 6.29], [5.03, 10.03, 10.41]], "Si": [[7.97, 2.82, 2.3], [4.24, 3.96, 4.76]], "Ti": [[4.45, 2.89, 9.25], [6.04, 0.51, 0.67], [3.02, 6.12, 8.81], [2.33, 0.33, 7.79], [1.22, 3.75, 10.48], [6.34, 8.43, 2.46], [3.33, 7.24, 4.03], [0.42, 2.58, 2.31], [5.83, 1.28, 3.85], [1.68, 6.57, 1.29], [6.4, 6.34, 4.57], [6.26, 5.35, 8.26], [0.59, 6.13, 6.07], [9.94, 8.82, 2.43]]}}, "density": {"method": "The volume that VASP's r²SCAN+rVV10 gave after the learned potential's quench.", "known_error": "It was 4% from the measured density (root mean square) in 45 oxide glasses and dense films.", "g_per_cm3": 4.12}, "thermal_conductivity": {"method": "Calculated by the harmonic theory of Allen and Feldman, in r²SCAN+rVV10 without spin, by our plane-wave PAW DFT code. That relaxed the cell's atoms again at its volume, to 0.003 eV/Å, and found its force constants by perturbation theory, at 500 eV and Γ. They were interpolated to 4×4×4 wavevectors, with the long-ranged forces of the Born charges. A mode's diffusivity sums its couplings to the others by the heat flux, and we gave that sum's delta function a Gaussian's standard deviation of 1.2 meV, which is four spacings of the lower half of the modes. The modes have Bose–Einstein statistics, and the structure is frozen at every temperature. Anharmonicity, the long free paths of sound waves, any electrons' heat and a film's interfaces are left out.", "known_error": "It usually reads low, and it failed its check on films. For about 55 bulk oxide glasses at room temperature, it gave a median 0.8 of the measured value, and 0.65 to 1.1 for eight in ten. About a quarter of those were measured as diffusivities, which we multiplied by our own heat capacities. For 19 oxide and nitride films the median was 0.8 too, but that range was 0.5 to 1.6, and it predicted the changes between one laboratory's films no better than assuming none. In–Zn and In–Ga–Zn oxides read 0.45 to 0.75, and no oxide of Hf or Zr could be checked. Other temperatures are nearly unchecked, and the cold values can be much lower still, as Si₃N₄'s was at 100 K.", "at_300_k_w_per_m_k": 0.963, "along_x_y_and_z_at_300_k_w_per_m_k": [0.954, 0.974, 0.959], "by_temperature_w_per_m_k": {"100 K": 0.471, "150 K": 0.66, "200 K": 0.794, "250 K": 0.892, "300 K": 0.963, "400 K": 1.05, "500 K": 1.11, "600 K": 1.14}}, "dielectric_response": {"method": "Perturbation theory in r²SCAN+rVV10 by our DFT code, on a shifted 2×2×2 mesh, with the ions' part from the harmonic modes at Γ. One soft mode can dominate that part in a cell.", "known_error": "These weren't themselves checked against measurements. In 356 oxide cells both constants were a median 2% above those of a method in VASP, whose static constant erred by about 25% against measured oxides. That one was 1.6 to 1.8 times too high for five of nine films with much La or Zr, and only 0.4 to 0.6 of the four highest measured constants, those of Nb₂O₅, SrTa₂O₆, LaLuO₃ and a bismuth borate.", "electronic_dielectric_constant": 4.95, "static_dielectric_constant": 27.5, "mean_born_charges_e": {"Nb": 6.59, "O": -2.63, "Si": 4.25, "Ti": 5.37}}, "run_times": ["r²SCAN+rVV10 relaxation, perturbation theory with a field and Allen–Feldman sums in our DFT code (97 atoms): 535 s on 16 vCPUs (AMD EPYC)."]}